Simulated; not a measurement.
{"formula": "Al2TeS2", "space_group": "I4_1md", "property": "piezoelectric response", "method": {"name": "r²SCAN+rVV10, from the Berry phases and stresses of strained cells, the Born charges and the vibrations at Γ, at 0 K, with the response to a field in r²SCAN", "program": "dft", "known_error": "In our tests of r²SCAN on three crystals like wurtzite, d₃₃ was 2 to 20% from the measured one, and a soft crystal's coefficients, or those whose electrons' and atoms' parts largely cancel, can be much further off."}, "notes": ["The coefficients are the independent ones of one domain, in Voigt's notation, with x along a and y in the plane of a and b. e is for a held strain, and d for a free crystal. Both change sign in the inverted crystal.", "The values leave out spin–orbit coupling.", "The remaining notes are on the crystal's structure and ground state.", "The gap in r²SCAN+rVV10 is typically 20 to 30% too narrow, by our tests."], "caution": "Some of these results are doubtful; see the notes after them.", "structure": {"cell": {"a": 7.061, "c": 10.098}, "sites": [["Al", "8b", 0, 0.2178, 0], ["Te", "4a", 0, 0, 0.5903], ["S", "8b", 0, 0.2592, 0.2234]], "relaxed_in": "r²SCAN+rVV10", "starting_structure": "a calculated one, made by putting other elements into a structure from the Materials Project or the Crystallography Open Database and relaxing it with the learned potential PET-OMat"}, "values": {"largest_longitudinal_e_C_per_m2": 0.12, "largest_longitudinal_d_pC_per_N": 3.4, "largest_shear_d_pC_per_N": 5.4, "size_of_hydrostatic_d_pC_per_N": 1.4, "largest_longitudinal_g_mV_m_per_N": 56.8, "largest_thickness_coupling_k2_percent": 0.4, "largest_shear_thickness_coupling_k2_percent": 1.1, "largest_clamped_film_e31f_C_per_m2": 0.17, "largest_harvesting_figure_GPa": 0.52, "e_C_per_m2": {"e15": -0.11, "e31": -0.14, "e33": 0.12}, "d_pC_per_N": {"d15": -4.1, "d31": -2.4, "d33": 3.4}, "elastic_constants_GPa": {"C11": 71.8, "C12": 11.0, "C13": 17.8, "C33": 60.4, "C44": 25.9, "C66": 17.4}}, "ground_state": {"method": "r²SCAN+rVV10", "program": "dft", "energy_above_hull_meV_per_atom": 0, "magnetic_order": "none"}, "notes_on_the_results": {"notes": ["The longitudinal e is largest in size along c, at +0.12 C/m². Of that, −0.43 comes from the electrons with the atoms held, and +0.55 from the atoms' shifts, to which the vibration at 406 cm⁻¹ (54% S and 46% Al, by kinetic energy) gives +0.49.", "A plate's most nearly longitudinal thickness vibration has a coupling k² of up to 0.4%, with the plate's normal along c. Along it, the static permittivity with the cell held is 6.6, and the stiffness against stretching is 60 GPa. A shear thickness vibration's k² is up to 1.1%, with the normal along (x, y, z) = (0.36, 0.36, 0.86). Its motion is along (x, y, z) = (0.59, 0.59, −0.54), with an e of 0.12 C/m² in size and a stiffness at zero field of 22.0 GPa. The static permittivity along that normal is 6.9.", "In a film that its substrate holds in the plane, the transverse coefficient e₃₁,f, which is the charge on its faces for a stretch in the plane, is up to 0.17 C/m² in size, with the film's normal along c. With that normal, e₃₁,f is −0.17 C/m² for any stretch in the plane. Of the −0.17, +0.27 comes from the electrons with the atoms held, and −0.44 from the atoms' shifts, to which the vibration at 406 cm⁻¹ (54% S and 46% Al, by kinetic energy) gives −0.54. The harvesting figure e₃₁,f²/ε is up to 0.52 GPa, with the normal along c, where the film's relative permittivity is 6.6.", "In size, the largest longitudinal d is 3.4 pC/N, along c. The largest voltage coefficient g of a plate with electrodes on its faces, which is d over the free crystal's permittivity, both along its normal, is 56.8 mV m/N, along c. The largest shear coefficient of any cut is 5.4 pC/N in size, with the field along any direction 31° from c, and the shear in a plane that contains the field. The hydrostatic coefficient, which is the polarisation that an equal pressure on all sides gives, is 1.4 pC/N in size. For a field along the polar axis, in whichever sense gives the larger result, the least of the three principal strain coefficients is −2.4 pC/N.", "The electrons' and the atoms' parts largely cancel, so e and the figures that follow from it are rough."]}, "run_times": {"this_property": ["r²SCAN+rVV10 finite-difference Γ-point phonons with their ground state (10 atoms, 75 k-points): 39 s on 16 vCPUs (AMD EPYC).", "r²SCAN DFPT permittivity and Born charges with their ground state (10 atoms, 75 k-points, further k-points of its own for the field's response): 16 s on 16 vCPUs (AMD EPYC).", "r²SCAN+rVV10 single point with Berry-phase polarisation, 5 runs (10 atoms, 4×4×4 k-mesh): 9 to 13 s each on 4 vCPUs (AMD EPYC), summing to 57 s.", "Together these used 18 vCPU-minutes."]}}